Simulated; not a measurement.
{"formula": "MgRh6Si4", "space_group": "P-6m2", "property": "orbital make-up of the electronic states", "method": {"name": "r²SCAN, with Löwdin's projections of the states", "program": "our DFT code", "known_error": "In our tests on 61 crystals, our DFT code and VASP agreed within 0.05 eV on a centre and 1 point on a share nine times in ten, but another choice of orbitals often changes a share by 10 to 60% of itself, and typically moves a centre by 0.1 eV, or by 0.3 for an early metal's d and 0.7 for a metal's p."}, "notes": ["Our DFT code projects the states on free atoms' orbitals, made orthogonal by Löwdin's method, and our own script averages over energy, so counts and shares are approximate.", "A shell's centre is the mean energy of the middle 80% of its filled states, over all its element's atoms, and its marks are the means around their 10% and 90% points. Its count includes its share of the bonds, so a formally empty shell has one too.", "Energies are from the Fermi level, and states are counted down to −12 eV, or −17 for Si 3p. A shell may have gaps between its marks, so its centre is a mean and needn't be a level. Weight in a distant band can pull a mark far out, and the centre too.", "Densities of states are of both spins, and are converged to about 5%, except beside narrow peaks and in dips. Those at the Fermi level are averaged over about 0.1 eV, so beside a steep edge they take in its tail.", "The rest of the states lies in shells that aren't named, such as most elements' outer s, or in no orbital, as between the atoms. Most metals' empty p shells aren't projected on, so their neighbours' counts and shares take in part of that weight."], "values": {"filled_shells": {"Rh 4d": {"electrons_per_atom": 8.4, "centre_eV": -2.94, "lower_mark_eV": -5.6, "upper_mark_eV": -1.0}, "Si 3p": {"electrons_per_atom": 2.7, "centre_eV": -4.35, "lower_mark_eV": -6.9, "upper_mark_eV": -1.4}}, "states_at_the_fermi_level_per_eV_per_atom": 0.33, "mean_states_per_eV_per_atom_in_ranges_from_the_fermi_level": {"−1.5 to 0 eV": 0.78, "−0.3 to 0 eV": 0.38, "0 to 0.3 eV": 0.31, "0 to 1.5 eV": 0.29}, "shares_at_the_fermi_level_percent": {"Rh 4d": 71, "Si 3p": 15, "the rest": 14}, "states_at_the_fermi_level_per_eV_per_atom_of_its_element": {"Rh 4d": 0.43, "Si 3p": 0.14}}, "structure": {"cell": {"a": 6.992, "c": 3.643}, "sites": [["Mg", "1a", 0, 0, 0], ["Rh", "3j", 0.5337, 0.4663, 0], ["Rh", "3k", 0.1928, 0.8072, 0.5], ["Si", "1c", "1/3", "2/3", 0], ["Si", "3k", 0.8009, 0.1991, 0.5]], "relaxed_in": "r²SCAN", "starting_structure": "a calculated one, made by putting other elements into a structure from the Materials Project or the Crystallography Open Database and relaxing it with the learned potential PET-OMat"}, "ground_state": {"method": "r²SCAN", "program": "our DFT code", "energy_above_hull_meV_per_atom": 0, "magnetic_order": "none"}, "repeats": [{"of": "the analysis of the shells", "report": ["Our own script projected VASP's r²SCAN states of our DFT code's structure on free atoms' orbitals, made orthogonal by Löwdin's method, so counts and shares are approximate.", "Filled states per atom, of the shells that this analysis covers, with their centre, and in brackets their mean energies around the 10% and the 90% mark: Rh 4d, 8.4 electrons at −2.94 eV (−5.57 to −1.02); Si 3p, 2.7 electrons at −4.37 eV (−6.91 to −1.42).", "Energies are from the Fermi level, and states are counted down to −12 eV, or −17 for Si 3p. A shell may have gaps between its marks, and a little weight in a distant band can pull either one far out."]}, {"of": "the analysis of the Fermi level", "report": ["Our own script projected VASP's r²SCAN states of our DFT code's structure on free atoms' orbitals, made orthogonal by Löwdin's method, so counts and shares are approximate.", "States at the Fermi level, per eV and per atom of each element: Rh 4d 0.430 and Si 3p 0.138. So the states there are 71% Rh 4d, 15% Si 3p and 14% in other orbitals.", "All the states, of both spins, per eV and atom: 0.331 at the Fermi level. Below it they average 0.375 over 0.3 eV and 0.782 over 1.5 eV, and above it 0.315 and 0.292.", "Within 1.5 eV of the Fermi level, and averaged over about 0.1 eV, that density is highest (1.65) at the lower end of that range. It is lowest (0.19) at +1.45 eV."]}], "notes_on_the_results": {"notes": ["Within 1.5 eV of the Fermi level the density of states, per eV and atom and averaged over about 0.1 eV, is highest (1.65) at −1.45 eV. Within 1.5 eV of the Fermi level it is lowest (0.19) at +1.45 eV."]}, "run_times": {"this_property": ["Our DFT code, r²SCAN single point with density of states (11 atoms, 360 k-points, 2,178-point k-mesh for the density of states): 23 s on 16 vCPUs (AMD EPYC)."]}}